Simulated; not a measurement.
{"formula": "CsNaMoBr6", "space_group": "P312", "property": "band gap", "method": {"name": "HSE06, without phonons or spin–orbit coupling", "program": "dft", "known_error": "In our one test on a magnet of a 4d or 5d metal HSE06's gap was about 2 eV wider than the measured one, and in 44 magnetic insulators of 3d metals it missed by 0.7 eV on average."}, "notes": ["The least direct gap is taken within one spin.", "An atomic sphere holds only a third to three quarters of a 4d or 5d ion's spin.", "The remaining notes are on the crystal's structure and ground state.", "r²SCAN+U+rVV10 can choose the wrong magnetic order, or give one to a crystal that really has none."], "caution": "The crystal's structure or ground state is in some doubt; see the notes after the results.", "values": {"band_gap_eV": 1.24, "gap_type": "indirect", "valence_top_at": "M", "conduction_bottom_at": "Γ", "least_direct_gap_eV": 1.43, "least_direct_gap_at": "M", "sizes_of_the_largest_moments_within_atomic_spheres_μB": {"Mo": 1.52}}, "structure": {"cell": {"a": 7.111, "c": 7.902}, "sites": [["Cs", "1a", 0, 0, 0], ["Na", "1d", "1/3", "2/3", 0.5], ["Mo", "1f", "2/3", "1/3", 0.5], ["Br", "6l", 0.3776, 0.0366, 0.6884]], "relaxed_in": "r²SCAN+U+rVV10 (U = 2.7 eV on Mo)", "starting_structure": "a calculated one from the Alexandria database"}, "ground_state": {"method": "r²SCAN+U+rVV10", "program": "dft", "energy_above_hull_meV_per_atom": 108, "band_gap_eV": 0.86, "magnetic_order": "ferromagnetic", "kind_of_order_is_decided_in_this_method": false}, "notes_on_the_results": {"notes": ["Both edges belong to the majority spin.", "The remaining notes are on the crystal's structure and ground state.", "The magnetic order is undecided, since the lowest states are too close to rank with confidence. The spins lie 7.1 Å or more apart and hardly couple, so they would be paramagnetic at all but the lowest temperatures.", "The gap depends on the order: in r²SCAN+U+rVV10 and on the same k-points, another state, with opposed spins and no net moment, has a gap that is 0.06 eV wider.", "The gap in r²SCAN+U+rVV10 may be too narrow, but a U on Mo or W can also open a gap in a crystal that is really a metal."]}, "run_times": {"this_property": ["HSE06 single point with band energies, 2 runs (9 atoms, 3×3×3 k-mesh, bands at 5 k-points, spin-polarised): 53 to 62 s each on 16 vCPUs (Intel Xeon).", "PBEsol+U single point, 2 runs (9 atoms, 2×2×2 k-mesh, spin-polarised): 7 to 9 s each on 4 vCPUs (Intel Xeon).", "PBEsol+U search for the lowest filling of the orbitals (9 atoms, 2×2×2 k-mesh, spin-polarised, light settings): 53 s on 4 vCPUs (Intel Xeon).", "Together these used 35 vCPU-minutes."]}}